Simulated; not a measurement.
{"property": "binding of a point defect to a dislocation", "host": "AlSb", "host_structure": "zinc-blende", "dislocation": "90° Shockley partial", "burgers_vector": "1/6⟨112⟩, 2.52 Å long", "line": "⟨110⟩", "glide_plane": "{111}", "core": "Sb core", "form": "glide set, with the double-period reconstruction", "defect": "In in place of Al", "series": ["Substitutes for Al, and its vacancy, at the 90° Shockley partial (Sb core; double period) in AlSb, by defect", "In in place of Al at the dislocations of AlSb, by dislocation"], "definition": "The defect's energy in the perfect crystal less that at its best place found at the core, each over the same cell without it, so that a positive value means attraction. The defect is defined by the atoms added and removed, and may take any shape. The main value has the Fermi level 40% of the way up each method's own gap, which is about as near to the middle as the clean cores stay neutral in both r²SCAN and HSE06, and on each side the charge that HSE06 makes stable there, among those found. The cores' own bands keep their filling.", "cell": "A periodic cell of 576 atoms, 17.5 Å long along the line, has two straight dislocations of opposite sign, joined by a ribbon of intrinsic stacking fault. Each lies 21 Å from the nearest other, and the cell was strained to cancel its mean stress, except along the line. The two cores are chemically unlike, and can carry opposite charges, which shifts each one's electrostatic potential. One dislocation takes the defect.", "method": "Plane-wave PAW DFT in our DFT code, at 0 K, with no vibrations or spin–orbit coupling. Every run has a cutoff of 330 eV (the middle of its fade, and below the program's default for many elements), with our DFT code's larger frozen core for Sb, and Gaussian smearing of 0.01 eV. r²SCAN relaxed the structures, at its own lattice. The values in HSE06 and a dielectric-dependent r²SCAN hybrid (9.7% exact exchange, which is 1/ε∞ in r²SCAN) are single points on those. Each supercell's energy follows our DFT code's search for lower electronic states, magnetic ones included. The reference is a perfect supercell of 576 atoms with the same length along the line. Forces are under 0.02 eV/Å, at the k-point (¼, ¼, ¼). Charged cells have Kumagai and Oba's correction, with r²SCAN's static permittivity (a mean of 11.6), and the two cells are aligned by the potential at the atoms farthest from the cores. A charge counts only where our own test finds its carriers bound to the defect, and not spread through the cell or along a core. A carrier that only a hybrid's own relaxation would trap is missed.", "search": "At the core the learned potential PET-MAD made 65 relaxations, from unlike sites and from random leaps. At each charge of the main search another learned potential relaxed 45 starts. DFT relaxed 29 structures: the lowest of those and some sites picked for their strain or bonding, and at other charges its own lowest and some with a bond opened. The perfect crystal was searched likewise, with 4 in DFT.", "known_errors": "This kind of calculation missed its small check against measurements. In Si, r²SCAN binds neutral O 44% and neutral B 90% more strongly than measured, and neutral Au 53% more weakly, though measurements average over sites. A weaker check of sites, mostly against images of nitride alloys, passed with 9 of 10: in eight cases in GaN, AlN and diamond (four from one experiment) r²SCAN puts the solute on the observed side of the core, as its size alone would, and in GaN it picks the dislocation that gathers more Al, but not the one that gathers more Mg. Binding energies in other hosts, and the charge levels, are unchecked. In 15 repeats, a cell with 1.8 times the atoms changed r²SCAN's binding by 0.025 eV (3%) on average, and by up to 0.08 eV (20%) for a charged dopant in GaAs. In 5, a longer line changed it by 0.016 eV (1%) on average. In 29 random cases, two searches from different seeds, one twice as wide and neither with exchanges of atoms, gave main values within 0.05 eV in 25. For a vacancy and an interstitial in SiC they differed by 0.6 and 0.7 eV (19 and 66%). In 6 cases the energy at some charge differed by over 0.1 eV, so the other charges and the levels are less sure. On 67 bindings in 14 semiconductors, r²SCAN in VASP differed by 0.024 eV (2%) on average, and at most by 0.18 eV (43%), for Cu in InP. That leaves out five in which VASP ended in another spin state, and those in which it gave no value. In 58 tests of r²SCAN, PBEsol and RPBE on small cells, these settings gave forces within 0.5% of those at 600 eV with the default cores.", "charge": {"at_the_core": 0, "in_the_perfect_crystal": 0}, "binding_energy_eV": {"r²SCAN": 0.19, "HSE06": 0.2, "dielectric-dependent r²SCAN hybrid": 0.2}, "by_charge": {"+2": {"r²SCAN at the core": "leaves holes in a band", "r²SCAN in the perfect crystal": "leaves holes in a band"}, "0": {"r²SCAN at the core": "4 Sb at 2.82–2.90 Å, 0.0 μB", "r²SCAN in the perfect crystal": "4 Sb at 2.80 Å, 0.0 μB", "binding_eV": {"r²SCAN": 0.19, "HSE06": 0.2}}, "−1": {"r²SCAN at the core": "4 Sb at 2.82–2.90 Å, 1.0 μB", "r²SCAN in the perfect crystal": "not calculated"}, "−2": {"r²SCAN at the core": "5 Sb at 2.84–3.22 Å, 0.0 μB", "r²SCAN in the perfect crystal": "leaves electrons in a band"}, "−3": {"r²SCAN at the core": "4 Sb at 2.85–2.93 Å, 1.0 μB, but not stable while the clean core is neutral, so the core itself may hold these carriers", "r²SCAN in the perfect crystal": "not calculated"}}, "charge_levels": {"about": "Transitions between the charges that count, in eV above the perfect crystal's valence edge, so with no shallow, hydrogen-like ones. HSE06 has only the charges that r²SCAN makes stable, or nearly so, in or near its gap, at the core or in the crystal. The core's are given only within the window in which the clean core stays neutral, as judged by the clean array's bands and by opening a bond to trap two carriers. Here it's narrowed by a deeper trap, which separate runs found by relaxing a guest's charged form without the guest.", "r²SCAN": {"crystal's_gap": 1.52, "in_the_perfect_crystal": "none found", "window": [0.63], "at_the_core": {"0/−2": 0.57}, "binding_eV_with_the_Fermi_level_at_the_window's_ends": [0.19]}, "HSE06": {"crystal's_gap": 1.79, "in_the_perfect_crystal": "none found", "window": [0.85], "at_the_core": {"0/−2": 0.79}, "binding_eV_with_the_Fermi_level_at_the_window's_ends": [0.2]}}, "by_place": {"about": "r²SCAN's binding at each unlike place that it relaxed, with the charge 0 there and in the perfect crystal. It leaves out 2 where the defect didn't hold that charge or the other dislocation changed, which may be lower.", "columns": ["x from the core's middle (Å)", "y", "the clean site's volume (% over the crystal's)", "nearest atoms", "binding (eV)"], "rows": [[2.8, 3.8, 5.3, "4 Sb at 2.82–2.90 Å", 0.19], [-1.1, 3.9, 3.7, "4 Sb at 2.81–2.88 Å", 0.17], [1.1, 0.5, 2.0, "4 Sb at 2.80–2.85 Å", 0.07], [-12.3, -10.3, 0.0, "4 Sb at 2.80–2.81 Å", 0.0, "between the dislocations"], [-2.3, -7.0, -3.5, "4 Sb at 2.76–2.78 Å", -0.13]]}, "structures_in_r²SCAN": {"about": "Of the main states. Atoms are given in Å from the guest, with z along the line, and at the core y normal to {111}. The crystal's nearest neighbours are 2.68 Å apart. A Löwdin charge depends on its basis, and suits only a comparison of the two places.", "clean_core": {"period_ang": 8.74, "in_8.74_ang_of_line": {"rings_of_3_4_5_or_7_atoms": {"5": 4, "7": 8}, "atoms_without_their_four_usual_neighbours": {"Sb bonded to 3 Al and 1 Sb": 4}}, "shortest_and_longest_bonds_ang": {"Al–Sb": [2.61, 2.79], "Sb–Sb": [2.9, 2.9]}, "least_and_greatest_bond_angle_deg": [95, 133]}, "at_the_core": {"ang_from_the_core's_middle": 4.8, "side": "away from the extra half-plane (stretched)", "clean_site's_Voronoi_volume_percent_over_the_crystal's": 5.3, "clean_site's_neighbours": {"Sb": 4}, "nearest_atoms": "4 Sb at 2.82–2.90 Å", "ang_off_its_site": 0.02, "host_atoms_that_moved_over_0.3_bonds": 0, "Lowdin_charge_e": 0.04, "moment_added_to_the_cell_muB": 0.0, "atoms": ["In 0.00 0.00 0.00", "Sb 1.46 -0.81 2.27", "Sb 1.49 -0.84 -2.27", "Sb -0.04 2.85 -0.01", "Sb -2.76 -0.89 0.14", "Al 0.11 0.13 -4.37", "Al 1.75 -3.46 2.07", "Al 0.11 0.13 4.42", "Al -3.90 0.06 -2.11", "Al 2.53 3.72 -0.02", "Al -1.31 3.71 2.20", "Al -1.31 3.72 -2.20", "Al 3.97 0.14 2.17", "Al 3.98 0.15 -2.21", "Al -3.91 0.04 2.34", "Sb 0.73 -4.55 -0.25", "Al 2.00 -3.48 -2.35"]}, "in_the_perfect_crystal": {"nearest_atoms": "4 Sb at 2.80 Å", "ang_off_its_site": 0.0, "host_atoms_that_moved_over_0.3_bonds": 0, "Lowdin_charge_e": 0.02, "moment_added_to_the_cell_muB": 0.0, "relaxation_volume_from_the_cell's_pressure_ang3": 10.1, "atoms": ["In 0.00 0.00 0.00", "Sb 1.32 -0.94 -2.29", "Sb 1.32 -0.94 2.28", "Sb 0.00 2.80 0.00", "Sb -2.64 -0.93 0.00", "Al 0.00 0.00 4.40", "Al 0.00 0.00 -4.40", "Al -3.81 0.00 2.20", "Al -2.54 -3.60 0.00", "Al 3.82 0.00 -2.20", "Al -3.81 0.00 -2.20", "Al -1.27 3.60 2.20", "Al 2.54 3.60 0.00", "Al 1.27 -3.60 -2.20", "Al -1.27 3.60 -2.20", "Al 1.27 -3.60 2.20", "Al 3.82 0.00 2.20"]}}, "run_times": ["r²SCAN relaxation of the host alone in the dipole's cell, with a search for lower electronic states, in our DFT code (576 atoms): 659 s on 32 vCPUs (AMD EPYC).", "a search of a defect's sites and shapes, with the learned potential PET-MAD, 2 runs (576 atoms): 183 to 218 s each on 16 vCPUs (AMD EPYC 9755).", "r²SCAN relaxation of the defect in the dipole's cell, with a search for lower electronic states, in our DFT code, 29 runs (576 atoms): 35 to 119 s each on one H100.", "relaxations with a learned potential, and not DFT, 8 runs (576 atoms): 3 to 18 s each on one shared H100.", "r²SCAN relaxation of the host after the guest has left, in the dipole's cell, with a search for lower electronic states, in our DFT code, 4 runs (576 atoms): 62 to 97 s each on one H100.", "HSE06 single point of the defect in the dipole's cell, with a search for lower electronic states, in our DFT code, 3 runs (576 atoms): 63 to 70 s each on one H100.", "HSE06 single point of the host alone in the dipole's cell, with a search for lower electronic states, in our DFT code (576 atoms): 63 s on one H100.", "r²SCAN relaxation of carriers that the clean core traps, in the dipole's cell, with a search for lower electronic states, in our DFT code, 2 runs (576 atoms): 58 to 95 s each on one H100.", "HSE06 single point of carriers that the clean core traps, in the dipole's cell, with a search for lower electronic states, in our DFT code (576 atoms): 68 s on one H100.", "dielectric-dependent r²SCAN hybrid single point of the defect in the dipole's cell, with a search for lower electronic states, in our DFT code (576 atoms): 91 s on one H100.", "dielectric-dependent r²SCAN hybrid single point of the host alone in the dipole's cell, with a search for lower electronic states, in our DFT code (576 atoms): 90 s on one H100.", "r²SCAN relaxation of the host alone in the perfect supercell, with a search for lower electronic states, in our DFT code (576 atoms): 31 s on one H100.", "r²SCAN relaxation of the defect in the perfect supercell, with a search for lower electronic states, in our DFT code, 4 runs (576 atoms): 34 to 43 s each on one H100.", "HSE06 single point of the defect in the perfect supercell, with a search for lower electronic states, in our DFT code (576 atoms): 70 s on one H100.", "HSE06 single point of the host alone in the perfect supercell, with a search for lower electronic states, in our DFT code (576 atoms): 67 s on one H100.", "dielectric-dependent r²SCAN hybrid single point of the defect in the perfect supercell, with a search for lower electronic states, in our DFT code (576 atoms): 94 s on one H100.", "dielectric-dependent r²SCAN hybrid single point of the host alone in the perfect supercell, with a search for lower electronic states, in our DFT code (576 atoms): 93 s on one H100."]}